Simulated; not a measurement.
{"formula": "Pd13Te3", "space_group": "Fd-3m", "property": "vacancy", "of": {"defect": "Pd vacancy", "site": ["Pd", "8a", 0.125, 0.125, 0.125], "charge": 0}, "method": {"name": "r²SCAN supercell, relaxed in a fixed cell", "program": "dft", "known_error": "In 25 pure metals the vacancy's energy was 0.3 eV from the measured one on average and up to 1.1 eV off; no alloy or metallic compound was checked, and of magnetic compounds only two oxides, whose O vacancies were 0.3 and 0.9 eV too high."}, "notes": ["It is in a supercell of 64 atoms that repeats every 9.0 Å.", "In the compound the chemical potential of Pd is at most its element's, and wherever it is lower, the vacancy costs less by as much.", "An element's sites are numbered in the order in which the structure lists them.", "The values leave out spin–orbit coupling."], "structure": {"origin_choice": 2, "cell": {"a": 12.788}, "sites": [["Pd", "8a", 0.125, 0.125, 0.125], ["Pd", "16d", 0.5, 0.5, 0.5], ["Pd", "32e", 0.2605, 0.2605, 0.2605], ["Pd", "48f", 0.3623, 0.125, 0.125], ["Te", "8b", 0.375, 0.375, 0.375], ["Te", "16c", 0, 0, 0]], "relaxed_in": "r²SCAN", "starting_structure": "a measured one from the Crystallography Open Database"}, "values": {"formation_energy_with_its_atom_put_in_its_element_eV": 0.28, "the_same_with_no_atom_moved_eV": 0.35, "element_as": "fcc Pd (space group Fm-3m, ferromagnetic in r²SCAN, unlike the real metal; the moments lower that metal by about 10 meV per Pd atom)", "change_of_net_moment_muB": 0.0}, "ground_state": {"method": "r²SCAN", "program": "dft", "energy_above_hull_meV_per_atom": 9, "magnetic_order": "none"}, "notes_on_the_results": {"notes": ["Of the sites that DFT relaxed, the cheapest is Pd1.", "Relaxing moves the nearest atoms: 4 Te by 0.08 Å inwards; 10 Pd by under 0.01 Å.", "A learned potential (PET-OMat) gave DFT its first guesses, and found no other low minimum by pushing the atoms around this vacancy. Also relaxed: Pd3, 0.13 eV higher (its largest move is Te's 0.91 Å and its shortest new contact is Pd–Te at 2.80 Å); Pd4, 0.37 eV higher (its largest move is Pd's 0.36 Å); Pd2, 0.44 eV higher (its largest move is Te's 0.10 Å). Part of that comparison is only on the relaxation's coarser k-points."]}, "run_times": {"this_property": ["The learned potential PET-OMat, relaxations of a supercell with a vacancy (63 atoms, 4 defect positions): 91 s on 16 vCPUs (Intel Xeon).", "r²SCAN relaxation in a fixed cell, 7 runs (3×3×3 k-mesh): from 52 s (63 atoms, 3 steps) to 3.4 min (63 atoms, 6 steps) on 16 vCPUs, summing to 15 min.", "r²SCAN single point, 18 runs (63 atoms): from 38 s (3×3×3 k-mesh) to 6.8 min (150 k-points) on 16 vCPUs (AMD EPYC), summing to 44 min.", "r²SCAN single point, 2 runs (32 atoms): 80 s (300 k-points) and 1.9 min (54 k-points) on 4 vCPUs (AMD EPYC).", "Together these used 16 vCPU-hours.", "Its runs, timed or not, include those on the perfect crystal, but not any shared ones behind its element's energy."]}}